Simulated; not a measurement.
{"formula": "K6FeF12", "space_group": "R-3", "property": "effective masses", "method": {"name": "r²SCAN+U without spin–orbit coupling or phonons, as the bare bands' conductivity masses, averaged over each edge's carriers at 300 K", "program": "The DFT code and BoltzTraP2 26.3.1"}, "notes": ["A carrier's mass is the harmonic mean over directions.", "The distance to the next band is the least at one k-point, among the states within 0.1 eV of the edge.", "A density-of-states mass is that of one band with both spins which would hold as many carriers.", "The moments are held in their order, which a real crystal may have lost at 300 K. Another order, even of nearly the same energy, can halve or double a heavy mass.", "Values are capped at 50 mₑ. A heavier mass is only rough, and the interpolation's noise can make it far too light.", "These masses can depend strongly on the U, and with the same U two codes differed by a quarter in one of our tests. Real carriers in such a crystal may hop as small polarons, which are left out.", "Coordinates of k are in the reciprocal axes of the conventional cell.", "The remaining notes are on the crystal's structure and ground state.", "In our tests on five chlorides and bromides, the gap in r²SCAN with a U was up to 1.5 eV too narrow. We have tested no fluoride, whose gap may be several eV too narrow.", "r²SCAN+U can choose the wrong magnetic order, or give one to a crystal that really has none."], "caution": "Some of these results are doubtful; see the notes after them.", "structure": {"cell": {"a": 10.874, "c": 10.202}, "sites": [["K", "18f", 0.0569, 0.4841, 0.327], ["Fe", "3a", 0, 0, 0], ["F", "18f", 0.0355, 0.1648, 0.8944], ["F", "18f", 0.0682, 0.4935, 0.059]], "relaxed_in": "r²SCAN+U (U = 2.5 eV on Fe)", "starting_structure": "a calculated one from the Alexandria database"}, "values": {"electron_mass_mₑ": 11, "electron_masses_by_direction_mₑ": {"in the ab plane": 12, "along c": 9.3}, "electron_density_of_states_mass_mₑ": 5.1, "effective_density_of_conduction_states_at_300_K_per_cm3": 2.9e+20, "conduction_bottom_at": "zone-boundary point k = (0, 1, 0.5)", "distance_to_the_next_conduction_band_of_its_spin_eV": 0.03, "distance_to_the_conduction_bottom_of_the_other_spin_eV": 3.43, "hole_mass_mₑ": 48, "hole_masses_by_direction_mₑ": {"in the ab plane": 42, "along c": "over 50"}, "hole_density_of_states_mass_mₑ": 19, "effective_density_of_valence_states_at_300_K_per_cm3": 2e+21, "valence_top_at": "zone-boundary point k = (0.5, 0.5, 0)", "distance_to_the_next_valence_band_of_its_spin_eV": 0.0, "distance_to_the_valence_top_of_the_other_spin_eV": 0.84}, "ground_state": {"method": "r²SCAN+U", "program": "dft", "energy_above_hull_meV_per_atom": 45, "magnetic_order": "ferrimagnetic", "kind_of_order_is_decided_in_this_method": false}, "notes_on_the_results": {"notes": ["The valence band comes within 0.02 eV of its top at the zone-boundary point k = (0, 1, 0.5) too.", "Holes, whose edge lies at the zone-boundary point k = (0.5, 0.5, 0): 41.7 mₑ in the ab plane and 72 along c, with a harmonic mean of 48.4. Their band comes within 0.02 eV of that edge at the zone-boundary point k = (0, 1, 0.5), where the gap counts as direct. Their density-of-states mass, that of one band with both spins which would hold as many carriers as all their valleys do, is 18.7 mₑ. At the edge's own wavevector, the next band of its spin lies 0.05 eV lower. Among the states within 0.1 eV of the edge, that vertical distance falls to zero. The other spin's edge lies about 0.84 eV lower.", "The gap of these bands, 0.66 eV, is well under HSE06's, 2.34, but HSE06 can overstate the gaps of such compounds, so either may be the nearer.", "The remaining notes are on the crystal's structure and ground state.", "The magnetic order is undecided, since the lowest states are too close to rank with confidence."], "on_the_method": {"known_error": "We have no test on magnets or on bands as narrow as its electrons' and holes', whose masses depend strongly on the functional and the U, and whose real carriers often hop as small polarons."}}, "run_times": {"this_property": ["r²SCAN+U single point with band energies, 2 runs (19 atoms, 128 k-points, spin-polarised): 65 s (bands at 32 k-points) and 2.0 min (bands at 108 k-points) on 4 vCPUs (Intel Xeon).", "r²SCAN+U single point with band energies, 2 runs (19 atoms, 128 k-points, bands at 320 k-points, spin-polarised): 36 s to 1.8 min each on 16 vCPUs (Intel Xeon).", "BoltzTraP2, band interpolation and Boltzmann transport (19 atoms, 5 bands, 108 irreducible k-points): 5 s on 4 vCPUs (AMD EPYC).", "Together these used 51 vCPU-minutes."]}}